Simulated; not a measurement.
{"formula": "Ba3Y2MoO9", "space_group": "Immm", "property": "relaxed structure and formation energy", "method": {"name": "r²SCAN", "program": "dft", "known_error": "On oxides and halides in our tests, it missed measured formation enthalpies by 0.07 eV per atom and volumes by 1% on average. Its competing phases and elements may have used any of our builds. Put on one zero, their energies agreed within 0.13 meV per atom in nine of ten, but about one magnetic run in fifty ended in another state."}, "notes": ["A learned potential took the relaxation's first steps, and DFT finished it. No distortion of lower symmetry was looked for, except any that an order of spins or orbitals brings, so the crystal may be unstable against one.", "The hull is built from a list of measured and predicted phases of these elements, in the same method. Most of those were relaxed by a learned potential and then loosely by DFT, which in a few left the potential's cell as it was.", "In our tests the cohesive energies of 22 transition metals missed by 0.4 eV per atom on average, and a compound carries its elements' errors in proportion.", "A label such as Ba1 counts that element's sites, in the structure's order.", "The formation energy is relative to bcc Ba, hcp Y (ferromagnetic in r²SCAN, unlike the real metal; the moments lower that metal by about 40 meV per Y atom), bcc Mo and O₂ molecules.", "The relaxed crystal is itself among the listed phases, one from the Materials Project.", "The gap in r²SCAN is typically 20 to 30% too narrow, by our tests."], "values": {"formation_energy_eV_per_atom": -3.169, "energy_above_hull_meV_per_atom": 22, "cohesive_energy_eV_per_atom": 6.21, "band_gap_eV": 1.71, "gap_is_direct": false, "least_direct_gap_eV": 1.73, "density_g_per_cm3": 5.92, "volume_Å3_per_atom": 15.51, "magnetic_order": "none", "dimensions_of_bonding": 3, "is_polar": false, "nearest_neighbours_Å": {"Mo–O": 1.92, "Y–O": 2.1, "Ba–O": 2.86}, "neighbours": {"Ba1": "12 O at 3.01 to 3.09 Å [BaO₁₂ cuboctahedron]", "Ba2": "12 O at 2.86 to 3.08 Å [BaO₁₂ cuboctahedron]", "Y1": "6 O (2 at 2.17 and 4 at 2.22 Å) [YO₆ octahedron, angles 86 to 94°]", "Y2 and Y3": "6 O at 2.10 to 2.33 Å [YO₆ octahedron, uneven bonds]", "Mo": "6 O (2 at 1.92, 2 at 1.93 and 2 at 1.94 Å) [MoO₆ octahedron]", "O1 and O3": "2 Y at 2.10 to 2.22 Å (177 to 180° apart) and 4 Ba at 2.86 to 3.02 Å", "O2, O4 and O5": "1 Mo at 1.92 to 1.94 Å, 1 Y at 2.29 to 2.33 Å and 4 Ba at 3.03 to 3.09 Å"}, "shortest_distances_of_other_pairs_Å": {"Ba–Y": 3.58, "Ba–Mo": 3.73}, "lowest_mixture_of_other_formulas": [{"formula": "Ba2MoO5", "space_group": "Pna2_1", "share_of_atoms": 0.533, "formation_energy_eV_per_atom": -2.823, "structure_is_by_analogy": true}, {"formula": "BaY2O4", "space_group": "Pnma", "share_of_atoms": 0.467, "formation_energy_eV_per_atom": -3.585, "structure_is_from": "the Materials Project"}], "energy_above_that_mixture_meV_per_atom": 10}, "structure": {"cell": {"a": 6.029, "b": 8.54, "c": 18.07}, "sites": [["Ba", "4g", 0, 0.2381, 0], ["Ba", "8l", 0, 0.259, 0.3382], ["Y", "2b", 0, 0.5, 0.5], ["Y", "2c", 0.5, 0.5, 0], ["Y", "4i", 0, 0, 0.1719], ["Mo", "4j", 0.5, 0, 0.3348], ["O", "4h", 0, 0.2463, 0.5], ["O", "8l", 0, 0.2731, 0.1701], ["O", "8m", 0.2501, 0, 0.0899], ["O", "8m", 0.2698, 0, 0.2613], ["O", "8m", 0.2757, 0, 0.4108]], "relaxed_in": "r²SCAN", "before_relaxation": {"source": "a calculated one from the Materials Project", "space_group": "Immm", "cell": {"a": 6.099, "b": 8.648, "c": 18.324}, "sites": [["Ba", "4g", 0, 0.2367, 0], ["Ba", "8l", 0, 0.2589, 0.3386], ["Y", "2b", 0, 0.5, 0.5], ["Y", "2c", 0.5, 0.5, 0], ["Y", "4i", 0, 0, 0.1712], ["Mo", "4j", 0.5, 0, 0.334], ["O", "4h", 0, 0.2464, 0.5], ["O", "8l", 0, 0.2717, 0.1702], ["O", "8m", 0.2499, 0, 0.0893], ["O", "8m", 0.2698, 0, 0.2599], ["O", "8m", 0.2731, 0, 0.4101]]}}, "notes_on_the_results": {"notes": ["Through its 12 O, Ba1 shares faces with 6 Ba, 6 Y and 2 Mo, and corners with 12 Ba. Through its 12 O, Ba2 shares faces with 6 Ba, 5 Y and 3 Mo, and corners with 12 Ba. Through its 6 O, Y1 shares faces with 8 Ba, and corners with 6 Y (Y–O–Y 177 to 180°). Through their 6 O, Y2 and Y3 each share faces with 8 Ba, and corners with 2 Y (Y–O–Y 177 to 180°) and 4 Mo. Through its 6 O, Mo shares faces with 8 Ba, and corners with 6 Y.", "The crystal lies 22 meV per atom above another structure of this formula, one built by analogy with a form of Ba₃Er₂MoO₉, in space group C2/c. That structure has a formation energy of −3.191 eV per atom and 15.4 Å³ per atom, and is listed with 30 atoms in its primitive cell. On its own mesh of k-points, that structure's gap is 2.5 eV in r²SCAN.", "No moments survive from a start with parallel spins.", "The band gap is indirect, from a point near k = (0.36, 0, 1) to the zone-boundary point k = (0, 0, 1). The least direct gap lies at the zone-boundary point k = (0, 0, 1). Here k is in the reciprocal axes of the conventional cell."]}, "run_times": {"relaxation_and_ground_state": ["The learned potential PET-MAD, first guess at the structure, which DFT may not use (30 atoms): 14 s on 4 vCPUs (Intel Xeon).", "r²SCAN single point (30 atoms, 24 k-points, spin-polarised): 28 s on 4 vCPUs (AMD EPYC).", "r²SCAN single point (30 atoms, 72 k-points): 13 s on 16 vCPUs (AMD EPYC).", "r²SCAN relaxation (30 atoms, 24 k-points, 8 steps): 14 s on 16 vCPUs (AMD EPYC).", "r²SCAN single point with band energies, 2 runs (30 atoms, 24 k-points): 17 s (bands at 36 k-points) and 25 s (bands at 64 k-points) on 16 vCPUs (AMD EPYC).", "Together these used 21 vCPU-minutes."]}}